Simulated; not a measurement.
{"material": "amorphous Tb₀.₇Ba₀.₃O₀.₉₈N₀.₂₅ on 4H-SiC", "family": "amorphous insulators on GaN and silicon carbide", "design": {"channel": "4H-SiC", "host": "Tb", "guest": "Ba", "share": 0.3, "nitrogen": 0.2}, "what": "one periodic stack of amorphous Tb₀.₇Ba₀.₃O₀.₉₈N₀.₂₅ and 4H-SiC(0001), with two interfaces", "formula": "Ba12Tb28C120H24N12O48Si120", "method": "Quenched from the melt with the learned potential PET-MAD, and partly relaxed in r²SCAN (our DFT code) with the channel's inner planes held. The barriers use this stack's line-up, HSE06 edges for the channel, and dielectric-dependent PBE0 edges for the vibrating glass. The channel is two mirrored halves, whose backs are capped with hydrogen and face each other across a gap.", "check_against_measurements": {"summary": "Barriers for holes were compared with 18 photoemission values from three groups, mostly of simple oxides on GaN. A change of insulator within one group's values was 0.63 eV off, against 1.03 eV for predicting no change, but among the metal oxides alone it was hardly better than predicting no change. Barriers for electrons failed the same check (1.6 eV off, no better than no change), and oxynitrides, the interface's own dipole and the other properties are unchecked.", "properties": {"barrier for holes": {"bar": "missed, with an error in a change of 0.63 eV, where 0.5 was allowed and predicting no change gives 1.03", "least_change_taken_as_resolved": "0.65 eV"}}, "failed": {"barrier for electrons": "an error in a change of 1.63 eV, against a bar of 0.50 and 1.60 for predicting no change"}}, "caveats": ["The learned potential treated Tb as Y. DFT has Tb with its 4f shell in the core, so the edges leave out any 4f levels.", "By our own rule, a cell is partly crystallised if its cations' strongest Bragg peak is over half a perfect crystal's. Glassy ones have 0.15 to 0.4 of it, and some lie between.", "The hybrid's gaps of these glasses can miss those of real films by about 2 eV either way. Silica's is 9.9 eV against a measured 8.9 (Afanas'ev and Stesmans, 2000), and MgO's barriers on GaN are 2.3 eV for holes and 0.1 for electrons, against a measured 1.2 and 2.8 (Supardan and colleagues, 2019)."], "caution": "Some of these results are doubtful; see the notes after them.", "quench_ps": 13.8, "partly_crystallised": false, "strongest_bragg_peak_of_the_cations": 0.335, "barriers_ev": {"electrons": 0.288, "holes": -0.248}, "r2scan_gap_at_one_k_point_ev": 0.405, "largest_force_left_ev_angstrom": 0.336, "structure_from_learned_potential": {"lattice_angstrom": [[9.228, 5.328, 0.0], [-9.228, 5.328, 0.0], [0.0, 0.0, 48.572]], "sites_fractional": [["Si", 0.0007, 0.5007, 0.5659], ["Si", 0.1625, 0.829, 0.5644], ["Si", 0.9987, 0.9985, 0.5645], ["Si", 0.167, 0.3357, 0.5655], ["Si", 0.3379, 0.6736, 0.5658], ["Si", 0.3332, 0.1708, 0.5652], ["Si", 0.4996, 0.5005, 0.5659], ["Si", 0.6693, 0.8385, 0.5663], ["Si", 0.4975, 0.0044, 0.5646], ["Si", 0.6616, 0.3352, 0.5646], ["Si", 0.8314, 0.6666, 0.5525], ["Si", 0.8309, 0.1665, 0.565], ["C", 0.1668, 0.6657, 0.5519], ["C", 0.3291, 0.0002, 0.552], ["C", 0.1654, 0.1676, 0.5522], ["C", 0.3345, 0.5034, 0.5525], ["C", 0.5032, 0.8386, 0.5522], ["C", 0.4981, 0.3354, 0.5512], ["C", 0.6646, 0.6693, 0.5517], ["C", 0.8334, 0.0011, 0.5518], ["C", 0.6653, 0.1695, 0.5518], ["C", 0.8331, 0.499, 0.5512], ["C", 0.0001, 0.834, 0.55], ["C", 0.9989, 0.334, 0.5523], ["Si", 0.1673, 0.6661, 0.5129], ["Si", 0.3329, 0.0001, 0.5128], ["Si", 0.1665, 0.1675, 0.5129], ["Si", 0.333, 0.5001, 0.5132], ["Si", 0.5007, 0.8347, 0.513], ["Si", 0.4988, 0.333, 0.5126], ["Si", 0.6645, 0.6673, 0.5117], ["Si", 0.8331, 0.0007, 0.5128], ["Si", 0.666, 0.1667, 0.5127], ["Si", 0.8336, 0.4982, 0.5115], ["Si", 0.0016, 0.8349, 0.511], ["Si", 0.0003, 0.3335, 0.513], ["C", 0.1667, 0.5, 0.4995], ["C", 0.3333, 0.8333, 0.4995], ["C", 0.1667, 1.0, 0.4995], ["C", 0.3333, 0.3333, 0.4995], ["C", 0.5, 0.6667, 0.4995], ["C", 0.5, 0.1667, 0.4995], ["C", 0.6667, 0.5, 0.4995], ["C", 0.8333, 0.8333, 0.4995], ["C", 0.6667, 1.0, 0.4995], ["C", 0.8333, 0.3333, 0.4995], ["C", 0.0, 0.6667, 0.4995], ["C", 0.0, 0.1667, 0.4995], ["Si", 0.1667, 0.5, 0.4605], ["Si", 0.3333, 0.8333, 0.4605], ["Si", 0.1667, 1.0, 0.4605], ["Si", 0.3333, 0.3333, 0.4605], ["Si", 0.5, 0.6667, 0.4605], ["Si", 0.5, 0.1667, 0.4605], ["Si", 0.6667, 0.5, 0.4605], ["Si", 0.8333, 0.8333, 0.4605], ["Si", 0.6667, 1.0, 0.4605], ["Si", 0.8333, 0.3333, 0.4605], ["Si", 0.0, 0.6667, 0.4605], ["Si", 0.0, 0.1667, 0.4605], ["C", 0.1667, 0.6667, 0.4475], ["C", 0.3333, 0.0, 0.4475], ["C", 0.1667, 0.1667, 0.4475], ["C", 0.3333, 0.5, 0.4475], ["C", 0.5, 0.8333, 0.4475], ["C", 0.5, 0.3333, 0.4475], ["C", 0.6667, 0.6667, 0.4475], ["C", 0.8333, 0.0, 0.4475], ["C", 0.6667, 0.1667, 0.4475], ["C", 0.8333, 0.5, 0.4475], ["C", 0.0, 0.8333, 0.4475], ["C", 0.0, 0.3333, 0.4475], ["Si", 0.1667, 0.6667, 0.4087], ["Si", 0.3333, 0.0, 0.4087], ["Si", 0.1667, 0.1667, 0.4087], ["Si", 0.3333, 0.5, 0.4087], ["Si", 0.5, 0.8333, 0.4087], ["Si", 0.5, 0.3333, 0.4087], ["Si", 0.6667, 0.6667, 0.4087], ["Si", 0.8333, 0.0, 0.4087], ["Si", 0.6667, 0.1667, 0.4087], ["Si", 0.8333, 0.5, 0.4087], ["Si", 0.0, 0.8333, 0.4087], ["Si", 0.0, 0.3333, 0.4087], ["C", 1.0, 0.5, 0.3958], ["C", 0.1667, 0.8333, 0.3958], ["C", 0.0, 0.0, 0.3958], ["C", 0.1667, 0.3333, 0.3958], ["C", 0.3333, 0.6667, 0.3958], ["C", 0.3333, 0.1667, 0.3958], ["C", 0.5, 0.5, 0.3958], ["C", 0.6667, 0.8333, 0.3958], ["C", 0.5, 1.0, 0.3958], ["C", 0.6667, 0.3333, 0.3958], ["C", 0.8333, 0.6667, 0.3958], ["C", 0.8333, 0.1667, 0.3958], ["Si", 1.0, 0.5, 0.3568], ["Si", 0.1667, 0.8333, 0.3568], ["Si", 0.0, 0.0, 0.3568], ["Si", 0.1667, 0.3333, 0.3568], ["Si", 0.3333, 0.6667, 0.3568], ["Si", 0.3333, 0.1667, 0.3568], ["Si", 0.5, 0.5, 0.3568], ["Si", 0.6667, 0.8333, 0.3568], ["Si", 0.5, 1.0, 0.3568], ["Si", 0.6667, 0.3333, 0.3568], ["Si", 0.8333, 0.6667, 0.3568], ["Si", 0.8333, 0.1667, 0.3568], ["C", 0.1667, 0.6667, 0.3439], ["C", 0.3333, 0.0, 0.3439], ["C", 0.1667, 0.1667, 0.3439], ["C", 0.3333, 0.5, 0.3439], ["C", 0.5, 0.8333, 0.3439], ["C", 0.5, 0.3333, 0.3439], ["C", 0.6667, 0.6667, 0.3439], ["C", 0.8333, 0.0, 0.3439], ["C", 0.6667, 0.1667, 0.3439], ["C", 0.8333, 0.5, 0.3439], ["C", 0.0, 0.8333, 0.3439], ["C", 0.0, 0.3333, 0.3439], ["H", 0.1667, 0.6667, 0.3218], ["H", 0.3333, 0.0, 0.3218], ["H", 0.1667, 0.1667, 0.3218], ["H", 0.3333, 0.5, 0.3218], ["H", 0.5, 0.8333, 0.3218], ["H", 0.5, 0.3333, 0.3218], ["H", 0.6667, 0.6667, 0.3218], ["H", 0.8333, 0.0, 0.3218], ["H", 0.6667, 0.1667, 0.3218], ["H", 0.8333, 0.5, 0.3218], ["H", 0.0, 0.8333, 0.3218], ["H", 0.0, 0.3333, 0.3218], ["Si", 0.0051, 0.5016, 0.9986], ["Si", 0.1667, 0.8441, 0.9969], ["Si", 0.9991, 0.0042, 0.9975], ["Si", 0.1685, 0.3366, 0.9987], ["Si", 0.3362, 0.6741, 0.0073], ["Si", 0.3343, 0.1732, 0.9991], ["Si", 0.5052, 0.5073, 0.0074], ["Si", 0.6631, 0.8298, 0.9952], ["Si", 0.4923, 0.0006, 0.9979], ["Si", 0.6692, 0.333, 0.008], ["Si", 0.8269, 0.6587, 0.9975], ["Si", 0.8361, 0.1715, 0.9968], ["C", 0.1678, 0.6731, 0.012], ["C", 0.3308, 0.0052, 0.0127], ["C", 0.1673, 0.1701, 0.0123], ["C", 0.335, 0.5037, 0.0131], ["C", 0.5032, 0.8386, 0.0128], ["C", 0.5025, 0.3376, 0.0138], ["C", 0.6709, 0.6715, 0.0133], ["C", 0.8303, 0.0003, 0.0109], ["C", 0.665, 0.1644, 0.0126], ["C", 0.8369, 0.5005, 0.013], ["C", 0.9949, 0.8314, 0.0106], ["C", 0.0028, 0.3363, 0.0124], ["Si", 0.1666, 0.6684, 0.052], ["Si", 0.3318, 0.0004, 0.0512], ["Si", 0.1652, 0.1658, 0.0512], ["Si", 0.3329, 0.5, 0.0532], ["Si", 0.5018, 0.8355, 0.052], ["Si", 0.4998, 0.3331, 0.0534], ["Si", 0.669, 0.6694, 0.0522], ["Si", 0.8331, 0.0, 0.0502], ["Si", 0.6667, 0.1653, 0.0521], ["Si", 0.835, 0.5008, 0.0524], ["Si", 0.9991, 0.8337, 0.0504], ["Si", 1.0, 0.3326, 0.0511], ["C", 0.1667, 0.5, 0.0647], ["C", 0.3333, 0.8333, 0.0647], ["C", 0.1667, 1.0, 0.0647], ["C", 0.3333, 0.3333, 0.0647], ["C", 0.5, 0.6667, 0.0647], ["C", 0.5, 0.1667, 0.0647], ["C", 0.6667, 0.5, 0.0647], ["C", 0.8333, 0.8333, 0.0647], ["C", 0.6667, 1.0, 0.0647], ["C", 0.8333, 0.3333, 0.0647], ["C", 0.0, 0.6667, 0.0647], ["C", 0.0, 0.1667, 0.0647], ["Si", 0.1667, 0.5, 0.1037], ["Si", 0.3333, 0.8333, 0.1037], ["Si", 0.1667, 1.0, 0.1037], ["Si", 0.3333, 0.3333, 0.1037], ["Si", 0.5, 0.6667, 0.1037], ["Si", 0.5, 0.1667, 0.1037], ["Si", 0.6667, 0.5, 0.1037], ["Si", 0.8333, 0.8333, 0.1037], ["Si", 0.6667, 1.0, 0.1037], ["Si", 0.8333, 0.3333, 0.1037], ["Si", 0.0, 0.6667, 0.1037], ["Si", 0.0, 0.1667, 0.1037], ["C", 0.1667, 0.6667, 0.1167], ["C", 0.3333, 0.0, 0.1167], ["C", 0.1667, 0.1667, 0.1167], ["C", 0.3333, 0.5, 0.1167], ["C", 0.5, 0.8333, 0.1167], ["C", 0.5, 0.3333, 0.1167], ["C", 0.6667, 0.6667, 0.1167], ["C", 0.8333, 0.0, 0.1167], ["C", 0.6667, 0.1667, 0.1167], ["C", 0.8333, 0.5, 0.1167], ["C", 0.0, 0.8333, 0.1167], ["C", 0.0, 0.3333, 0.1167], ["Si", 0.1667, 0.6667, 0.1555], ["Si", 0.3333, 0.0, 0.1555], ["Si", 0.1667, 0.1667, 0.1555], ["Si", 0.3333, 0.5, 0.1555], ["Si", 0.5, 0.8333, 0.1555], ["Si", 0.5, 0.3333, 0.1555], ["Si", 0.6667, 0.6667, 0.1555], ["Si", 0.8333, 0.0, 0.1555], ["Si", 0.6667, 0.1667, 0.1555], ["Si", 0.8333, 0.5, 0.1555], ["Si", 0.0, 0.8333, 0.1555], ["Si", 0.0, 0.3333, 0.1555], ["C", 1.0, 0.5, 0.1684], ["C", 0.1667, 0.8333, 0.1684], ["C", 0.0, 0.0, 0.1684], ["C", 0.1667, 0.3333, 0.1684], ["C", 0.3333, 0.6667, 0.1684], ["C", 0.3333, 0.1667, 0.1684], ["C", 0.5, 0.5, 0.1684], ["C", 0.6667, 0.8333, 0.1684], ["C", 0.5, 1.0, 0.1684], ["C", 0.6667, 0.3333, 0.1684], ["C", 0.8333, 0.6667, 0.1684], ["C", 0.8333, 0.1667, 0.1684], ["Si", 1.0, 0.5, 0.2074], ["Si", 0.1667, 0.8333, 0.2074], ["Si", 0.0, 0.0, 0.2074], ["Si", 0.1667, 0.3333, 0.2074], ["Si", 0.3333, 0.6667, 0.2074], ["Si", 0.3333, 0.1667, 0.2074], ["Si", 0.5, 0.5, 0.2074], ["Si", 0.6667, 0.8333, 0.2074], ["Si", 0.5, 1.0, 0.2074], ["Si", 0.6667, 0.3333, 0.2074], ["Si", 0.8333, 0.6667, 0.2074], ["Si", 0.8333, 0.1667, 0.2074], ["C", 0.1667, 0.6667, 0.2203], ["C", 0.3333, 0.0, 0.2203], ["C", 0.1667, 0.1667, 0.2203], ["C", 0.3333, 0.5, 0.2203], ["C", 0.5, 0.8333, 0.2203], ["C", 0.5, 0.3333, 0.2203], ["C", 0.6667, 0.6667, 0.2203], ["C", 0.8333, 0.0, 0.2203], ["C", 0.6667, 0.1667, 0.2203], ["C", 0.8333, 0.5, 0.2203], ["C", 0.0, 0.8333, 0.2203], ["C", 0.0, 0.3333, 0.2203], ["H", 0.1667, 0.6667, 0.2424], ["H", 0.3333, 0.0, 0.2424], ["H", 0.1667, 0.1667, 0.2424], ["H", 0.3333, 0.5, 0.2424], ["H", 0.5, 0.8333, 0.2424], ["H", 0.5, 0.3333, 0.2424], ["H", 0.6667, 0.6667, 0.2424], ["H", 0.8333, 0.0, 0.2424], ["H", 0.6667, 0.1667, 0.2424], ["H", 0.8333, 0.5, 0.2424], ["H", 0.0, 0.8333, 0.2424], ["H", 0.0, 0.3333, 0.2424], ["Tb", 0.2182, 0.517, 0.6277], ["O", 0.5144, 0.5072, 0.5988], ["Tb", 0.0739, 0.4816, 0.8725], ["N", 0.0385, 0.5331, 0.824], ["O", 0.3334, 0.8567, 0.7253], ["O", 0.581, 0.1061, 0.8452], ["Ba", 0.6391, 0.6471, 0.8076], ["O", 0.6642, 0.4943, 0.8987], ["O", 0.6658, 0.3507, 0.5978], ["O", 0.981, 0.7308, 0.6597], ["Tb", 0.2893, 0.9856, 0.6246], ["Tb", 0.3118, 0.3666, 0.7546], ["O", 0.3037, 0.9083, 0.9032], ["N", 0.8383, 0.1873, 0.9625], ["Ba", 0.8142, 0.4109, 0.9315], ["Ba", 0.0009, 0.129, 0.6328], ["O", 0.8362, 0.344, 0.8727], ["O", 0.8734, 0.1531, 0.8349], ["N", 0.8972, 0.7686, 0.8395], ["Tb", 0.8229, 0.5734, 0.866], ["N", 0.4302, 0.0021, 0.7829], ["Tb", 0.0207, 0.7345, 0.808], ["N", 0.641, 0.8016, 0.9612], ["Ba", 0.5078, 0.6463, 0.6992], ["O", 0.7195, 0.1155, 0.6548], ["O", 0.4886, 0.0119, 0.5987], ["Ba", 0.8539, 0.1576, 0.7594], ["O", 0.0096, 0.0211, 0.9642], ["Tb", 0.1709, 0.1255, 0.6975], ["N", 0.0238, 0.6433, 0.8928], ["Tb", 0.6883, 0.4318, 0.7537], ["O", 0.0467, 0.5649, 0.6978], ["O", 0.2156, 0.8797, 0.833], ["O", 0.3619, 0.2169, 0.8464], ["N", 0.2992, 0.1325, 0.6594], ["O", 0.7696, 0.3422, 0.7145], ["N", 0.496, 0.3952, 0.7795], ["Tb", 0.8023, 0.3171, 0.6261], ["Tb", 0.3725, 0.0687, 0.9344], ["O", 0.9884, 0.4974, 0.5995], ["Tb", 0.7555, 0.112, 0.8737], ["O", 0.233, 0.4302, 0.8502], ["O", 0.3482, 0.6908, 0.5993], ["O", 0.0845, 0.0424, 0.8849], ["O", 0.0092, 0.3744, 0.6489], ["O", 0.1383, 0.8177, 0.5974], ["Tb", 0.1396, 0.8752, 0.8744], ["O", 0.3386, 0.2033, 0.728], ["O", 0.6685, 0.4047, 0.8362], ["N", 0.361, 0.5855, 0.7416], ["O", 0.8208, 0.1598, 0.5988], ["Tb", 0.2669, 0.9918, 0.7512], ["Tb", 0.9396, 0.3241, 0.6904], ["Ba", 0.4778, 0.4719, 0.9389], ["Tb", 0.8819, 0.8133, 0.7452], ["O", 0.6738, 0.8384, 0.6], ["O", 0.1924, 0.3593, 0.966], ["Ba", 0.5258, 0.1368, 0.6883], ["Tb", 0.177, 0.8026, 0.6875], ["Tb", 0.8284, 0.5544, 0.687], ["Ba", 0.8756, 0.8187, 0.9287], ["Tb", 0.4949, 0.2358, 0.8084], ["Ba", 0.8628, 0.693, 0.6155], ["Tb", 0.2217, 0.5035, 0.8112], ["Tb", 0.2382, 0.2641, 0.8782], ["O", 0.7264, 0.2952, 0.7824], ["O", 0.1318, 0.3714, 0.9054], ["O", 0.606, 0.1438, 0.9087], ["O", 0.9937, 0.9731, 0.5973], ["Tb", 0.4199, 0.9096, 0.8228], ["O", 0.0725, 0.9258, 0.7774], ["N", 0.4806, 0.996, 0.9642], ["O", 0.7235, 0.6078, 0.7184], ["O", 0.0428, 0.232, 0.7121], ["O", 0.424, 0.7211, 0.804], ["O", 0.828, 0.04, 0.9097], ["Tb", 0.5712, 0.9239, 0.6276], ["O", 0.3407, 0.1787, 0.5989], ["N", 0.0829, 0.9053, 0.7151], ["O", 0.1697, 0.8564, 0.9638], ["Ba", 0.1201, 0.5696, 0.7463], ["O", 0.0164, 0.519, 0.9661], ["Tb", 0.6576, 0.0034, 0.9401], ["Tb", 0.5475, 0.2608, 0.876], ["Ba", 0.046, 0.0646, 0.8227], ["O", 0.388, 0.2546, 0.9074], ["O", 0.8436, 0.6317, 0.7735], ["Tb", 0.0217, 0.2011, 0.9372], ["O", 0.1685, 0.3393, 0.5994], ["O", 0.3754, 0.8783, 0.6542], ["O", 0.1263, 0.3277, 0.7805], ["O", 0.3678, 0.4865, 0.6537], ["O", 0.7907, 0.6155, 0.9655], ["O", 0.6768, 0.4098, 0.655], ["Ba", 0.2241, 0.6911, 0.9345], ["Tb", 0.4542, 0.3564, 0.6335], ["N", 0.7152, 0.8831, 0.755], ["Tb", 0.4821, 0.8206, 0.7601], ["Tb", 0.8239, 0.3249, 0.8228], ["O", 0.362, 0.2117, 0.9669]]}, "structure_after_r2scan": {"lattice_angstrom": [[9.228, 5.328, 0.0], [-9.228, 5.328, 0.0], [0.0, 0.0, 48.572]], "sites_fractional": [["Si", 0.0007, 0.4969, 0.5657], ["Si", 0.1609, 0.8238, 0.564], ["Si", 0.0015, 0.9961, 0.5644], ["Si", 0.1666, 0.3313, 0.5658], ["Si", 0.3356, 0.6679, 0.5655], ["Si", 0.3347, 0.169, 0.5648], ["Si", 0.5007, 0.498, 0.566], ["Si", 0.6709, 0.8368, 0.5662], ["Si", 0.4975, 0.0012, 0.5652], ["Si", 0.6635, 0.3339, 0.5642], ["Si", 0.832, 0.6659, 0.5533], ["Si", 0.8333, 0.165, 0.5642], ["C", 0.1669, 0.6622, 0.5515], ["C", 0.3293, 0.9973, 0.5522], ["C", 0.1667, 0.1659, 0.5519], ["C", 0.3343, 0.4998, 0.5527], ["C", 0.5024, 0.8352, 0.5525], ["C", 0.4994, 0.3336, 0.5509], ["C", 0.6648, 0.6673, 0.5514], ["C", 0.8353, 0.9991, 0.5516], ["C", 0.6654, 0.1667, 0.5518], ["C", 0.8344, 0.4988, 0.5509], ["C", 0.0005, 0.8317, 0.5495], ["C", 0.0004, 0.3322, 0.5518], ["Si", 0.1672, 0.6653, 0.5128], ["Si", 0.3329, 0.9994, 0.513], ["Si", 0.1665, 0.1672, 0.513], ["Si", 0.3329, 0.4992, 0.5134], ["Si", 0.5006, 0.8342, 0.5132], ["Si", 0.4989, 0.3327, 0.5126], ["Si", 0.6647, 0.6669, 0.5117], ["Si", 0.8336, 0.0002, 0.5129], ["Si", 0.6655, 0.1659, 0.5129], ["Si", 0.8339, 0.4985, 0.5115], ["Si", 0.0013, 0.8343, 0.5109], ["Si", 0.001, 0.3334, 0.513], ["C", 0.1667, 0.5, 0.4995], ["C", 0.3333, 0.8333, 0.4995], ["C", 0.1667, 1.0, 0.4995], ["C", 0.3333, 0.3333, 0.4995], ["C", 0.5, 0.6667, 0.4995], ["C", 0.5, 0.1667, 0.4995], ["C", 0.6667, 0.5, 0.4995], ["C", 0.8333, 0.8333, 0.4995], ["C", 0.6667, 1.0, 0.4995], ["C", 0.8333, 0.3333, 0.4995], ["C", 0.0, 0.6667, 0.4995], ["C", 0.0, 0.1667, 0.4995], ["Si", 0.1667, 0.5, 0.4605], ["Si", 0.3333, 0.8333, 0.4605], ["Si", 0.1667, 1.0, 0.4605], ["Si", 0.3333, 0.3333, 0.4605], ["Si", 0.5, 0.6667, 0.4605], ["Si", 0.5, 0.1667, 0.4605], ["Si", 0.6667, 0.5, 0.4605], ["Si", 0.8333, 0.8333, 0.4605], ["Si", 0.6667, 1.0, 0.4605], ["Si", 0.8333, 0.3333, 0.4605], ["Si", 0.0, 0.6667, 0.4605], ["Si", 0.0, 0.1667, 0.4605], ["C", 0.1667, 0.6667, 0.4475], ["C", 0.3333, 0.0, 0.4475], ["C", 0.1667, 0.1667, 0.4475], ["C", 0.3333, 0.5, 0.4475], ["C", 0.5, 0.8333, 0.4475], ["C", 0.5, 0.3333, 0.4475], ["C", 0.6667, 0.6667, 0.4475], ["C", 0.8333, 0.0, 0.4475], ["C", 0.6667, 0.1667, 0.4475], ["C", 0.8333, 0.5, 0.4475], ["C", 0.0, 0.8333, 0.4475], ["C", 0.0, 0.3333, 0.4475], ["Si", 0.1667, 0.6667, 0.4087], ["Si", 0.3333, 0.0, 0.4087], ["Si", 0.1667, 0.1667, 0.4087], ["Si", 0.3333, 0.5, 0.4087], ["Si", 0.5, 0.8333, 0.4087], ["Si", 0.5, 0.3333, 0.4087], ["Si", 0.6667, 0.6667, 0.4087], ["Si", 0.8333, 0.0, 0.4087], ["Si", 0.6667, 0.1667, 0.4087], ["Si", 0.8333, 0.5, 0.4087], ["Si", 0.0, 0.8333, 0.4087], ["Si", 0.0, 0.3333, 0.4087], ["C", 1.0, 0.5, 0.3958], ["C", 0.1667, 0.8333, 0.3958], ["C", 0.0, 0.0, 0.3958], ["C", 0.1667, 0.3333, 0.3958], ["C", 0.3333, 0.6667, 0.3958], ["C", 0.3333, 0.1667, 0.3958], ["C", 0.5, 0.5, 0.3958], ["C", 0.6667, 0.8333, 0.3958], ["C", 0.5, 1.0, 0.3958], ["C", 0.6667, 0.3333, 0.3958], ["C", 0.8333, 0.6667, 0.3958], ["C", 0.8333, 0.1667, 0.3958], ["Si", 1.0, 0.5, 0.3568], ["Si", 0.1667, 0.8333, 0.3568], ["Si", 0.0, 0.0, 0.3568], ["Si", 0.1667, 0.3333, 0.3568], ["Si", 0.3333, 0.6667, 0.3568], ["Si", 0.3333, 0.1667, 0.3568], ["Si", 0.5, 0.5, 0.3568], ["Si", 0.6667, 0.8333, 0.3568], ["Si", 0.5, 1.0, 0.3568], ["Si", 0.6667, 0.3333, 0.3568], ["Si", 0.8333, 0.6667, 0.3568], ["Si", 0.8333, 0.1667, 0.3568], ["C", 0.1667, 0.6667, 0.3439], ["C", 0.3333, 0.0, 0.3439], ["C", 0.1667, 0.1667, 0.3439], ["C", 0.3333, 0.5, 0.3439], ["C", 0.5, 0.8333, 0.3439], ["C", 0.5, 0.3333, 0.3439], ["C", 0.6667, 0.6667, 0.3439], ["C", 0.8333, 0.0, 0.3439], ["C", 0.6667, 0.1667, 0.3439], ["C", 0.8333, 0.5, 0.3439], ["C", 0.0, 0.8333, 0.3439], ["C", 0.0, 0.3333, 0.3439], ["H", 0.1667, 0.6667, 0.3218], ["H", 0.3333, 0.0, 0.3218], ["H", 0.1667, 0.1667, 0.3218], ["H", 0.3333, 0.5, 0.3218], ["H", 0.5, 0.8333, 0.3218], ["H", 0.5, 0.3333, 0.3218], ["H", 0.6667, 0.6667, 0.3218], ["H", 0.8333, 0.0, 0.3218], ["H", 0.6667, 0.1667, 0.3218], ["H", 0.8333, 0.5, 0.3218], ["H", 0.0, 0.8333, 0.3218], ["H", 0.0, 0.3333, 0.3218], ["Si", 0.0036, 0.4993, 0.9987], ["Si", 0.1637, 0.8386, 0.9971], ["Si", 0.9972, 0.9987, 0.9981], ["Si", 0.1647, 0.3334, 0.9982], ["Si", 0.337, 0.6732, 0.0065], ["Si", 0.3314, 0.1717, 0.9993], ["Si", 0.5034, 0.5059, 0.0084], ["Si", 0.6581, 0.8266, 0.9952], ["Si", 0.4902, 0.0026, 0.9969], ["Si", 0.6694, 0.3326, 0.0074], ["Si", 0.824, 0.6551, 0.9979], ["Si", 0.8343, 0.1669, 0.9963], ["C", 0.1675, 0.6706, 0.0121], ["C", 0.3282, 0.0032, 0.0125], ["C", 0.1648, 0.1681, 0.0125], ["C", 0.3325, 0.5008, 0.0131], ["C", 0.5016, 0.8395, 0.0125], ["C", 0.5015, 0.3362, 0.0138], ["C", 0.6686, 0.6698, 0.0134], ["C", 0.8289, 0.997, 0.0108], ["C", 0.6642, 0.1637, 0.0121], ["C", 0.8365, 0.4992, 0.0134], ["C", 0.9933, 0.8277, 0.011], ["C", 0.0003, 0.3334, 0.0123], ["Si", 0.167, 0.6682, 0.0518], ["Si", 0.3311, 0.9998, 0.0509], ["Si", 0.1645, 0.1653, 0.051], ["Si", 0.3322, 0.4996, 0.0531], ["Si", 0.5009, 0.8357, 0.0516], ["Si", 0.5, 0.3329, 0.0534], ["Si", 0.6685, 0.6691, 0.0523], ["Si", 0.8326, 0.9994, 0.0499], ["Si", 0.6667, 0.1654, 0.0516], ["Si", 0.8349, 0.4999, 0.0523], ["Si", 0.9987, 0.8327, 0.0504], ["Si", 0.9993, 0.3316, 0.0508], ["C", 0.1667, 0.5, 0.0647], ["C", 0.3333, 0.8333, 0.0647], ["C", 0.1667, 1.0, 0.0647], ["C", 0.3333, 0.3333, 0.0647], ["C", 0.5, 0.6667, 0.0647], ["C", 0.5, 0.1667, 0.0647], ["C", 0.6667, 0.5, 0.0647], ["C", 0.8333, 0.8333, 0.0647], ["C", 0.6667, 1.0, 0.0647], ["C", 0.8333, 0.3333, 0.0647], ["C", 0.0, 0.6667, 0.0647], ["C", 0.0, 0.1667, 0.0647], ["Si", 0.1667, 0.5, 0.1037], ["Si", 0.3333, 0.8333, 0.1037], ["Si", 0.1667, 1.0, 0.1037], ["Si", 0.3333, 0.3333, 0.1037], ["Si", 0.5, 0.6667, 0.1037], ["Si", 0.5, 0.1667, 0.1037], ["Si", 0.6667, 0.5, 0.1037], ["Si", 0.8333, 0.8333, 0.1037], ["Si", 0.6667, 1.0, 0.1037], ["Si", 0.8333, 0.3333, 0.1037], ["Si", 0.0, 0.6667, 0.1037], ["Si", 0.0, 0.1667, 0.1037], ["C", 0.1667, 0.6667, 0.1167], ["C", 0.3333, 0.0, 0.1167], ["C", 0.1667, 0.1667, 0.1167], ["C", 0.3333, 0.5, 0.1167], ["C", 0.5, 0.8333, 0.1167], ["C", 0.5, 0.3333, 0.1167], ["C", 0.6667, 0.6667, 0.1167], ["C", 0.8333, 0.0, 0.1167], ["C", 0.6667, 0.1667, 0.1167], ["C", 0.8333, 0.5, 0.1167], ["C", 0.0, 0.8333, 0.1167], ["C", 0.0, 0.3333, 0.1167], ["Si", 0.1667, 0.6667, 0.1555], ["Si", 0.3333, 0.0, 0.1555], ["Si", 0.1667, 0.1667, 0.1555], ["Si", 0.3333, 0.5, 0.1555], ["Si", 0.5, 0.8333, 0.1555], ["Si", 0.5, 0.3333, 0.1555], ["Si", 0.6667, 0.6667, 0.1555], ["Si", 0.8333, 0.0, 0.1555], ["Si", 0.6667, 0.1667, 0.1555], ["Si", 0.8333, 0.5, 0.1555], ["Si", 0.0, 0.8333, 0.1555], ["Si", 0.0, 0.3333, 0.1555], ["C", 1.0, 0.5, 0.1684], ["C", 0.1667, 0.8333, 0.1684], ["C", 0.0, 0.0, 0.1684], ["C", 0.1667, 0.3333, 0.1684], ["C", 0.3333, 0.6667, 0.1684], ["C", 0.3333, 0.1667, 0.1684], ["C", 0.5, 0.5, 0.1684], ["C", 0.6667, 0.8333, 0.1684], ["C", 0.5, 1.0, 0.1684], ["C", 0.6667, 0.3333, 0.1684], ["C", 0.8333, 0.6667, 0.1684], ["C", 0.8333, 0.1667, 0.1684], ["Si", 1.0, 0.5, 0.2074], ["Si", 0.1667, 0.8333, 0.2074], ["Si", 0.0, 0.0, 0.2074], ["Si", 0.1667, 0.3333, 0.2074], ["Si", 0.3333, 0.6667, 0.2074], ["Si", 0.3333, 0.1667, 0.2074], ["Si", 0.5, 0.5, 0.2074], ["Si", 0.6667, 0.8333, 0.2074], ["Si", 0.5, 1.0, 0.2074], ["Si", 0.6667, 0.3333, 0.2074], ["Si", 0.8333, 0.6667, 0.2074], ["Si", 0.8333, 0.1667, 0.2074], ["C", 0.1667, 0.6667, 0.2203], ["C", 0.3333, 0.0, 0.2203], ["C", 0.1667, 0.1667, 0.2203], ["C", 0.3333, 0.5, 0.2203], ["C", 0.5, 0.8333, 0.2203], ["C", 0.5, 0.3333, 0.2203], ["C", 0.6667, 0.6667, 0.2203], ["C", 0.8333, 0.0, 0.2203], ["C", 0.6667, 0.1667, 0.2203], ["C", 0.8333, 0.5, 0.2203], ["C", 0.0, 0.8333, 0.2203], ["C", 0.0, 0.3333, 0.2203], ["H", 0.1667, 0.6667, 0.2424], ["H", 0.3333, 0.0, 0.2424], ["H", 0.1667, 0.1667, 0.2424], ["H", 0.3333, 0.5, 0.2424], ["H", 0.5, 0.8333, 0.2424], ["H", 0.5, 0.3333, 0.2424], ["H", 0.6667, 0.6667, 0.2424], ["H", 0.8333, 0.0, 0.2424], ["H", 0.6667, 0.1667, 0.2424], ["H", 0.8333, 0.5, 0.2424], ["H", 0.0, 0.8333, 0.2424], ["H", 0.0, 0.3333, 0.2424], ["Tb", 0.1835, 0.499, 0.6271], ["O", 0.5181, 0.5049, 0.5988], ["Tb", 0.0976, 0.4693, 0.8692], ["N", 0.0578, 0.4974, 0.8193], ["O", 0.3212, 0.8112, 0.7251], ["O", 0.5974, 0.0769, 0.845], ["Ba", 0.6442, 0.5974, 0.8103], ["O", 0.6887, 0.5098, 0.9019], ["O", 0.6735, 0.3533, 0.5972], ["O", 0.9588, 0.6797, 0.66], ["Tb", 0.2736, 0.9795, 0.6236], ["Tb", 0.3039, 0.3191, 0.7539], ["O", 0.3377, 0.9136, 0.9031], ["N", 0.835, 0.1733, 0.9618], ["Ba", 0.8236, 0.3976, 0.9306], ["Ba", 0.958, 0.0884, 0.6327], ["O", 0.8616, 0.3363, 0.8694], ["O", 0.8932, 0.1329, 0.8331], ["N", 0.9178, 0.741, 0.8408], ["Tb", 0.8323, 0.5454, 0.8678], ["N", 0.4231, 0.9528, 0.7842], ["Tb", 0.0382, 0.7048, 0.8087], ["N", 0.6227, 0.7882, 0.9617], ["Ba", 0.499, 0.6168, 0.7026], ["O", 0.6778, 0.063, 0.6514], ["O", 0.487, 0.0033, 0.5994], ["Ba", 0.8576, 0.1203, 0.7612], ["O", 0.0112, 0.0061, 0.9648], ["Tb", 0.1578, 0.0935, 0.6979], ["N", 0.0472, 0.6265, 0.893], ["Tb", 0.6806, 0.389, 0.754], ["O", 0.0321, 0.5306, 0.7005], ["O", 0.2292, 0.8229, 0.836], ["O", 0.3389, 0.1455, 0.8483], ["N", 0.2737, 0.1238, 0.6576], ["O", 0.7532, 0.2979, 0.713], ["N", 0.4873, 0.3437, 0.7799], ["Tb", 0.7661, 0.272, 0.627], ["Tb", 0.32, 0.0426, 0.9359], ["O", 0.9888, 0.4894, 0.5993], ["Tb", 0.7842, 0.1018, 0.8738], ["O", 0.2625, 0.411, 0.8502], ["O", 0.3388, 0.6768, 0.5993], ["O", 0.1121, 0.018, 0.9001], ["O", 0.9757, 0.3397, 0.6499], ["O", 0.1314, 0.8025, 0.5968], ["Tb", 0.1569, 0.857, 0.875], ["O", 0.3399, 0.164, 0.7255], ["O", 0.6628, 0.3679, 0.838], ["N", 0.3489, 0.5431, 0.7463], ["O", 0.8296, 0.1608, 0.5975], ["Tb", 0.2672, 0.9549, 0.7501], ["Tb", 0.9423, 0.3015, 0.6933], ["Ba", 0.5013, 0.4692, 0.9386], ["Tb", 0.8781, 0.7718, 0.7455], ["O", 0.676, 0.8363, 0.5997], ["O", 0.1855, 0.3547, 0.9654], ["Ba", 0.5063, 0.1058, 0.6868], ["Tb", 0.1589, 0.7614, 0.6871], ["Tb", 0.8054, 0.5069, 0.6873], ["Ba", 0.8746, 0.8003, 0.927], ["Tb", 0.4946, 0.1866, 0.8085], ["Ba", 0.8561, 0.6559, 0.6152], ["Tb", 0.2416, 0.4642, 0.8091], ["Tb", 0.2413, 0.2327, 0.8798], ["O", 0.7175, 0.2513, 0.7827], ["O", 0.1166, 0.3293, 0.9017], ["O", 0.6521, 0.1436, 0.9049], ["O", 0.0054, 0.9693, 0.597], ["Tb", 0.437, 0.8693, 0.8245], ["O", 0.0736, 0.8847, 0.7769], ["N", 0.4762, 0.0055, 0.963], ["O", 0.7101, 0.5676, 0.7192], ["O", 0.052, 0.2138, 0.7162], ["O", 0.447, 0.6867, 0.8052], ["O", 0.8288, 0.0094, 0.9107], ["Tb", 0.522, 0.864, 0.6269], ["O", 0.3447, 0.1775, 0.5983], ["N", 0.0753, 0.8722, 0.7147], ["O", 0.1628, 0.844, 0.9638], ["Ba", 0.1182, 0.5495, 0.7492], ["O", 0.0154, 0.5176, 0.9663], ["Tb", 0.6476, 0.9939, 0.9387], ["Tb", 0.5426, 0.2112, 0.8755], ["Ba", 0.0624, 0.0427, 0.8189], ["O", 0.4074, 0.248, 0.9074], ["O", 0.841, 0.5882, 0.7744], ["Tb", 0.02, 0.1768, 0.937], ["O", 0.1661, 0.3308, 0.5998], ["O", 0.3371, 0.85, 0.653], ["O", 0.1307, 0.2615, 0.7834], ["O", 0.3561, 0.4947, 0.6529], ["O", 0.7803, 0.6034, 0.9664], ["O", 0.643, 0.3712, 0.6556], ["Ba", 0.2313, 0.6782, 0.9347], ["Tb", 0.4286, 0.3482, 0.6338], ["N", 0.7153, 0.8489, 0.7522], ["Tb", 0.483, 0.7822, 0.7616], ["Tb", 0.8339, 0.2991, 0.822], ["O", 0.358, 0.2139, 0.9672]]}, "definitions": "The barrier for holes is the channel's valence edge less the insulator's, and that for electrons is the insulator's conduction edge less the channel's. By our own rule, the glass's valence edge passes over one filled level for every 20 anions, which in oxides usually puts it 0.2 to 0.7 eV under the highest, and with nitrogen can put it further. Its conduction edge passes over up to as many empty levels that are spread over fewer than ten atoms.", "notes_on_the_results": {"known_limit": "Against 12 measured cases on GaN and SiC, ten of this method's conduction edges were within about 0.8 eV, as often high as low. MgO's was about 3 eV too low, and that of an oxide of Al and Ti 1.5 eV too high. So a change in the barrier for electrons between insulators was no better than predicting none. Where our DFT code holds a lanthanide's 4f shell in the core, it uses pslibrary's PAW files with an added f projector. That projector was set by agreement with VASP, so a repeat in VASP isn't wholly independent. "}, "run_times": ["r²SCAN and HSE06 on the channel's crystal in our DFT code (8 atoms): 8 s on 16 vCPUs (Intel Xeon).", "melt, quench and vibrations of the glass with PET-MAD, 6 runs (96 atoms): 1,498 to 1,754 s each on 4 vCPUs (AMD EPYC).", "r²SCAN relaxation of the glass in our DFT code, 6 runs (96 atoms): 163 to 958 s each on 16 vCPUs (AMD EPYC, Intel Xeon).", "levels of the glass in our DFT code, once with HSE06 and twice with dielectric-dependent PBE0, 6 runs (96 atoms): 318 to 675 s each on 16 vCPUs (AMD EPYC, Intel Xeon).", "melt and quench of the insulator on the channel with PET-MAD, 10 runs (268 atoms): 740 to 1,811 s each on 16 vCPUs (AMD EPYC, Intel Xeon).", "r²SCAN relaxation of the stack in our DFT code, 10 runs (364 atoms): 273 to 986 s each on 16 vCPUs (AMD EPYC, Intel Xeon)."]}